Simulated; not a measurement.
{"formula": "Ca3Th2UN6", "space_group": "C2/m", "property": "orbital make-up of the electronic states", "method": {"name": "r²SCAN, with Löwdin's projections of the states", "program": "our DFT code", "known_error": "In our tests on 61 crystals, our DFT code and VASP agreed within 0.05 eV on a centre and 1 point on a share nine times in ten, but another choice of orbitals often changes a share by 10 to 60% of itself, and typically moves a centre by 0.1 eV, or by 0.3 for an early metal's d and 0.7 for a metal's p."}, "notes": ["Our DFT code projects the states on free atoms' orbitals, made orthogonal by Löwdin's method, and our own script averages over energy, so counts and shares are approximate.", "A shell's centre is the mean energy of the middle 80% of its filled states, over all its element's atoms, and its marks are the means around their 10% and 90% points. Its count includes its share of the bonds, so a formally empty shell has one too.", "What a shell has below the lowest energy that is counted, as in the 2s bands of N, O and F, is left out, so its count can be short.", "Energies are from the Fermi level, and states are counted down to −12 eV. A shell may have gaps between its marks, so its centre is a mean and needn't be a level. Weight in a distant band can pull a mark far out, and the centre too.", "In reality the 5f states of U are much changed by spin–orbit coupling and by correlation, which are left out, so their figures are only a rough guide.", "Densities of states are of both spins, and are converged to about 5%, except beside narrow peaks and in dips. Those at the Fermi level are averaged over about 0.1 eV, so beside a steep edge they take in its tail.", "The rest of the states lies in shells that aren't named, such as most elements' outer s, or in no orbital, as between the atoms. Most metals' empty p shells aren't projected on, so their neighbours' counts and shares take in part of that weight.", "The empty d shell of Ca is projected on for the shares, and not for the counts.", "The d shells of Ca, Th and U are wide enough to take in part of the neighbours' states, so their weight in the filled states and at the Fermi level can be too high.", "The f shell of Th is empty in the free atom, so its count is mixed in from other states, and its weight in the filled states and at the Fermi level depends much on the projection.", "These states are calculated without spin–orbit coupling, which would split Th 5f and Th 6d.", "The remaining notes are on the crystal's structure and ground state.", "A partly filled 5f shell has several states in r²SCAN, and a calculation can end in one that is up to 0.1 eV per atom above the lowest, with another gap and another ranking of the magnetic orders. In our tests, r²SCAN's volumes for metals with moments on uranium ran from 4% too small to 7% too large. In our tests against measurement, r²SCAN bound U₂N₃ too strongly, by 0.12 to 0.15 eV per atom, though it had UN's formation energy right.", "r²SCAN can give a metal moments that are too large, or that the real one lacks, and can choose the wrong order."], "caution": "The crystal's structure or ground state is in some doubt; see the notes after the results.", "values": {"filled_shells": {"Th 6d": {"electrons_per_atom": 1.9, "centre_eV": -3.82, "lower_mark_eV": -5.1, "upper_mark_eV": -1.3}, "Th 5f": {"electrons_per_atom": 0.6, "centre_eV": -3.21, "lower_mark_eV": -4.5, "upper_mark_eV": -2.3}, "U 6d": {"electrons_per_atom": 1.9, "centre_eV": -4.15, "lower_mark_eV": -5.2, "upper_mark_eV": -2.6}, "U 5f": {"electrons_per_atom": 2.6, "centre_eV": -2.26, "lower_mark_eV": -3.9, "upper_mark_eV": -0.8}, "N 2p": {"electrons_per_atom": 4.1, "centre_eV": -3.55, "lower_mark_eV": -4.8, "upper_mark_eV": -2.5}}, "states_at_the_fermi_level_per_eV_per_atom": 0.33, "mean_states_per_eV_per_atom_in_ranges_from_the_fermi_level": {"−1.5 to 0 eV": 0.11, "−0.3 to 0 eV": 0.24, "0 to 0.3 eV": 0.52, "0 to 1.5 eV": 0.85}, "shares_at_the_fermi_level_percent": {"U 5f": 31, "Th 6d": 27, "Ca 3d": 26, "N 2p": 5, "Th 5f": 4, "U 6d": 4, "the rest": 3}, "states_at_the_fermi_level_per_eV_per_atom_of_its_element": {"Ca 3d": 0.35, "Th 6d": 0.53, "Th 5f": 0.088, "U 6d": 0.15, "U 5f": 1.24, "N 2p": 0.033}}, "structure": {"cell": {"a": 6.236, "b": 10.816, "c": 6.092, "beta": 109.92}, "sites": [["Ca", "2a", 0, 0, 0], ["Ca", "4g", 0, 0.3377, 0], ["Th", "4h", 0, 0.167, 0.5], ["U", "2d", 0, 0.5, 0.5], ["N", "4i", 0.2593, 0, 0.7175], ["N", "8j", 0.2304, 0.3433, 0.7213]], "relaxed_in": "r²SCAN", "starting_structure": "a calculated one from the Alexandria database"}, "ground_state": {"method": "r²SCAN", "program": "our DFT code", "energy_above_hull_meV_per_atom": 37, "magnetic_order": "antiferromagnetic"}, "notes_on_the_results": {"notes": ["Within 1.5 eV of the Fermi level the density of states, per eV and atom and averaged over about 0.1 eV, is highest (1.55) at +0.90 eV. It stays above half of that from +0.58 to +1.23 eV. Unaveraged, it is under 0.002, as in a gap or a very light band, from about −2.18 to −1.18 eV.", "The remaining notes are on the crystal's structure and ground state.", "The ground state's moments on uranium are the spins alone, without the orbital moments that spin–orbit coupling brings. The real moments on uranium, and their order, may be quite different, and in many such metals they vanish.", "The ground state's Fermi level lies about 0.5 eV above a gap of about 0.6 eV, with 2 electrons between them for every 24 atoms. DFT can miss strong correlation in the 5f bands of uranium, so the real states at the Fermi level may be quite different."]}, "run_times": {"this_property": ["Our DFT code, r²SCAN single point with density of states, 2 runs (24 atoms, 144 k-points, 924-point k-mesh for the density of states, spin-polarised): 6.9 to 13 min each on 16 vCPUs (Intel Xeon).", "Of these, the runs added for the analysis of the shells (methods run: r²SCAN) used 1.8 vCPU-hours.", "Of these, the runs added for the analysis of the Fermi level (methods run: r²SCAN) used 3.5 vCPU-hours.", "A calculation may also rest on runs that weren't added for it."]}}